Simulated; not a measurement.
{"material": "amorphous SiO₂/largely crystalline HfO₂ with an oxide layer of Ge, at 10.9×10¹⁴ cations/cm²", "family": "thinner and thicker dipole layers between amorphous silica and largely crystalline hafnia", "design": {"dopant": "Ge", "codopant": null, "share": 50, "cations": 12}, "added_cations_1e14_per_cm2": {"Ge": 10.88}, "method": "Learned potentials made this structure. NEP89 quenched the two films, and PET-MAD relaxed them, and then, with every mass set to 25 u, melted the middle of the stack at 5000 K, held it at 3200 K for 4.5 ps, cooled it to 1400 K in 9 ps and then to 100 K, and relaxed it. r²SCAN at 500 eV (PAW, Γ point, dipole correction) then relaxed it for up to 12 steps, towards 0.12 eV/Å. Atoms tagged 0 stayed where the potentials put them, and those tagged 2 moved as one body. The undoped stacks' and crystalline oxides' values were calculated beforehand in the DFT code, with the same PAW files. A threshold shift is the vacuum step of a blank, which is the same stack with a layer of HfO₂, less this stack's. The blank's layer has as many cations as this one. What HSE06 adds to the blank is taken from a blank with eight. No cell was tested for whether bonds still join the silica to the hafnia.", "check_against_measurements": "At this dose the method failed its check. With La, Al and Y, mean shifts from the blank were 0.37 V off, where predicting no shift gives 0.29, though the three came out in the measured order. From the stack with no layer, which wasn't the check's zero, they were 0.20 V off. The measured values were interpolated or scaled from other doses, and the other elements and quantities are unchecked at this one. No measured shift was compared for Ge.", "limits": "There is no silicon channel, gate metal or fixed charge, and the layer was put at the interface by hand. The potentials have no explicit long-range electrostatics. PET-MAD's energies favour large dipoles more than r²SCAN's do, so it probably exaggerates differences between layers. The slab's free faces can set its gap. The melt's height is fixed by an assumed volume for each oxide, which the added thickness mostly repeats.", "note": "This is one small glass. Its step scatters from glass to glass by 0.6 to 1.2 V, depending on the layer, so only the mean of many is a prediction. A state's shares are as the DFT code divides it among the atoms, and another division would give other shares.", "zero_of_the_shifts": "The blank only adds HfO₂ to HfO₂, which should shift nothing, yet its vacuum step lies 0.41 ± 0.05 V from that of the stack with no layer, for an unknown cause. So the zero of these shifts is unsure by about that much, and those from the blank were mostly more negative than the measured ones. This layer's mean shift is negative from the blank and positive from the stack with no layer, so the calculation doesn't show which way it moves a threshold.", "threshold_shift_of_all_cells_V": {"mean": -0.323, "standard_error": 0.074, "cells": 127, "mean_from_the_stack_with_no_layer": 0.088}, "r2SCAN": {"vacuum_step_hafnia_less_silica_eV": -0.836, "slab_gap_eV": 3.033, "highest_filled_state_shares": {"O": 0.95, "Si": 0.0, "Hf": 0.04, "Ge": 0.0}, "lowest_empty_state_shares": {"O": 0.57, "Si": 0.02, "Hf": 0.03, "Ge": 0.38}, "threshold_shift_V": -0.212, "largest_force_left_eV_per_angstrom": 0.658, "dopants": {"Ge": {"effective_coordination_number": 3.99, "oxygen_bond_angstrom": 1.758, "share_of_its_oxygens_on_Si": 0.26, "share_of_its_oxygens_on_Hf": 0.5}}, "Si_O_Si_bridges": 43, "oxygens_on_one_Si": 10, "O_O_bonds": 0}, "structure_from_the_learned_potentials": {"cell_angstrom": [10.5, 10.5, 30.0], "elements": "O O Si O O Si O O O O Si Si O Si O O Si Si Si O Si O O O Si Si O O O O Si Si O O O O Si O O O O O Si O Si Si O Si O O O O Si O O O O O O O O Si O Si Si Si O O Si O O O O O Hf O O O O O O Hf Hf Hf Hf O Hf Hf O O O O O O O Hf O Hf O O O O O O Hf O Hf Hf O O Hf O Hf O O O O O Hf Hf Hf O O Hf O O O Hf O O O Hf Hf O O Hf O O O O Hf Hf O O Ge Ge Ge O O O O Ge Ge O Ge O Ge O O Ge O O O O Ge O O O O O O Ge O O Ge O O Ge O O", "tags": "100111001101111001110010100101000110100000010100001100010110011111110101211221212111122111112222212112211222112221221111111122221112212212112222111111111111111111111111111111111111", "positions_angstrom": [[1.937, 6.246, 11.293], [4.109, 6.675, 7.227], [1.584, 4.051, 7.75], [8.793, 3.613, 9.497], [6.939, 5.376, 13.98], [1.671, 4.705, 10.88], [2.352, 7.379, 5.474], [8.678, 5.124, 7.367], [3.797, 2.107, 9.943], [8.238, 3.98, 12.128], [1.629, 8.667, 6.194], [7.691, 9.47, 11.35], [6.794, 7.828, 19.223], [1.698, 9.071, 9.286], [6.204, 8.998, 11.773], [1.655, 8.47, 7.821], [7.398, 9.168, 8.283], [4.728, 1.191, 13.727], [9.356, 3.605, 11.024], [5.446, 3.915, 10.77], [3.836, 0.393, 6.052], [2.869, 3.189, 7.282], [8.282, 10.075, 15.729], [0.127, 3.354, 7.586], [3.197, 7.134, 10.877], [7.943, 5.652, 6.003], [7.91, 9.407, 5.183], [0.447, 8.784, 10.258], [6.96, 10.434, 7.363], [2.929, 8.178, 9.73], [5.672, 6.67, 7.647], [6.789, 10.482, 5.742], [5.194, 10.15, 5.502], [2.094, 0.138, 9.346], [3.815, 1.794, 14.992], [5.534, 3.272, 6.408], [0.02, 8.875, 11.817], [0.074, 8.82, 5.706], [6.182, 8.06, 8.342], [6.534, 6.389, 6.316], [7.602, 4.289, 5.131], [2.514, 9.981, 5.8], [3.943, 3.288, 6.053], [4.541, 10.213, 10.241], [9.007, 8.393, 5.909], [4.651, 9.488, 11.695], [3.984, 0.674, 7.658], [2.973, 6.073, 6.221], [8.116, 2.613, 7.034], [3.692, 1.853, 5.298], [0.99, 8.026, 12.796], [1.79, 4.366, 9.318], [9.042, 3.619, 7.882], [3.614, 4.779, 5.399], [7.008, 1.477, 5.098], [9.119, 4.162, 14.672], [8.846, 6.849, 5.356], [0.118, 4.567, 11.278], [7.306, 8.067, 13.879], [8.65, 8.45, 7.507], [5.913, 5.393, 8.615], [3.636, 0.666, 9.251], [6.94, 2.81, 14.129], [7.831, 4.075, 13.712], [4.17, 3.021, 11.225], [5.628, 5.431, 10.27], [8.929, 8.502, 11.808], [4.17, 6.061, 10.243], [7.038, 2.917, 5.868], [7.783, 9.643, 9.75], [1.665, 5.462, 6.972], [4.715, 2.309, 12.57], [0.461, 5.965, 24.896], [9.21, 1.428, 14.188], [1.941, 4.488, 20.935], [8.101, 7.706, 22.887], [5.381, 0.711, 23.082], [2.921, 10.002, 16.295], [8.146, 2.454, 24.841], [9.072, 9.262, 21.079], [0.456, 2.465, 24.901], [4.075, 0.881, 17.239], [2.86, 7.771, 20.679], [8.205, 4.159, 20.645], [6.672, 6.117, 17.656], [0.454, 9.468, 24.902], [6.854, 4.206, 24.469], [8.055, 7.238, 20.802], [1.534, 9.47, 20.732], [9.301, 2.544, 21.303], [6.781, 5.679, 21.041], [0.457, 4.338, 19.313], [8.102, 4.204, 22.883], [8.146, 9.451, 24.847], [5.381, 4.211, 23.079], [1.603, 7.716, 24.473], [0.131, 0.713, 23.085], [2.983, 0.775, 20.85], [2.851, 7.722, 22.886], [3.266, 4.148, 19.592], [4.191, 2.373, 21.282], [8.101, 0.703, 22.889], [5.381, 7.714, 23.081], [1.567, 2.344, 20.718], [1.288, 2.41, 18.661], [0.129, 7.716, 23.086], [4.266, 2.462, 23.368], [6.852, 7.706, 24.472], [6.7, 2.811, 21.007], [0.15, 5.476, 16.823], [1.601, 0.716, 24.476], [8.151, 5.95, 24.842], [9.517, 2.46, 23.37], [4.061, 5.957, 21.247], [5.705, 2.459, 24.896], [2.897, 9.467, 24.846], [4.717, 6.944, 13.972], [7.788, 7.366, 16.615], [5.072, 4.202, 20.585], [10.463, 9.319, 19.614], [9.45, 0.689, 17.279], [8.125, 2.601, 18.96], [8.419, 5.458, 18.894], [7.905, 1.173, 20.601], [2.852, 4.214, 22.883], [2.902, 5.966, 24.837], [2.899, 2.469, 24.844], [9.519, 5.96, 23.37], [6.053, 4.428, 18.88], [3.565, 4.742, 15.192], [1.475, 6.392, 20.858], [9.515, 9.463, 23.373], [6.85, 0.706, 24.473], [3.984, 9.46, 21.244], [5.708, 5.96, 24.893], [4.269, 5.963, 23.364], [0.416, 9.466, 17.44], [0.131, 4.211, 23.085], [9.357, 5.836, 21.299], [2.836, 0.871, 18.836], [1.606, 4.213, 24.471], [4.264, 9.463, 23.371], [5.704, 9.459, 24.899], [2.852, 0.72, 22.889], [2.827, 3.209, 15.514], [6.946, 3.095, 17.683], [9.462, 1.025, 12.529], [0.842, 5.682, 14.152], [5.998, 0.534, 14.523], [10.411, 0.823, 19.172], [4.14, 10.406, 12.926], [6.537, 9.569, 18.932], [0.876, 7.371, 14.391], [5.295, 9.866, 17.795], [6.314, 6.764, 13.19], [9.945, 2.131, 11.312], [8.282, 8.362, 15.308], [2.798, 3.798, 11.641], [0.044, 2.282, 17.118], [10.129, 5.714, 18.508], [2.297, 7.471, 15.626], [10.026, 7.378, 19.113], [2.764, 2.684, 17.165], [7.17, 4.489, 16.652], [2.054, 8.795, 17.133], [2.54, 8.007, 18.603], [7.878, 1.844, 16.547], [6.433, 6.308, 11.436], [5.498, 2.164, 17.571], [4.874, 6.627, 16.879], [7.885, 0.412, 12.051], [0.143, 4.545, 15.302], [0.228, 10.362, 12.404], [3.849, 8.112, 11.97], [7.55, 1.307, 14.887], [10.027, 8.13, 15.124], [6.322, 10.475, 20.407], [3.961, 6.418, 15.449], [1.212, 3.21, 14.89], [8.204, 10.266, 18.693]]}, "structure_after_r2SCAN": {"cell_angstrom": [10.5, 10.5, 30.0], "elements": "O O Si O O Si O O O O Si Si O Si O O Si Si Si O Si O O O Si Si O O O O Si Si O O O O Si O O O O O Si O Si Si O Si O O O O Si O O O O O O O O Si O Si Si Si O O Si O O O O O Hf O O O O O O Hf Hf Hf Hf O Hf Hf O O O O O O O Hf O Hf O O O O O O Hf O Hf Hf O O Hf O Hf O O O O O Hf Hf Hf O O Hf O O O Hf O O O Hf Hf O O Hf O O O O Hf Hf O O Ge Ge Ge O O O O Ge Ge O Ge O Ge O O Ge O O O O Ge O O O O O O Ge O O Ge O O Ge O O", "tags": "100111001101111001110010100101000110100000010100001100010110011111110101211221212111122111112222212112211222112221221111111122221112212212112222111111111111111111111111111111111111", "positions_angstrom": [[1.972, 6.192, 11.434], [4.109, 6.675, 7.227], [1.584, 4.051, 7.75], [8.8, 3.497, 9.486], [6.363, 4.929, 13.783], [1.556, 4.722, 10.871], [2.352, 7.379, 5.474], [8.678, 5.124, 7.367], [3.6, 2.045, 9.92], [8.052, 4.072, 11.965], [1.629, 8.667, 6.194], [7.734, 9.673, 11.307], [6.416, 7.287, 18.921], [1.52, 9.088, 9.288], [6.249, 9.37, 11.765], [1.655, 8.47, 7.821], [7.398, 9.168, 8.283], [4.432, 0.95, 13.544], [9.289, 3.69, 11.02], [5.187, 3.869, 10.728], [3.836, 0.393, 6.052], [2.869, 3.189, 7.282], [7.966, 9.614, 15.422], [0.127, 3.354, 7.586], [3.182, 7.07, 10.876], [7.943, 5.652, 6.003], [7.91, 9.407, 5.183], [0.217, 8.803, 10.196], [6.96, 10.434, 7.363], [2.686, 8.282, 9.997], [5.672, 6.67, 7.647], [6.789, 10.482, 5.742], [5.194, 10.15, 5.502], [1.962, 0.142, 9.267], [3.44, 1.386, 14.78], [5.534, 3.272, 6.408], [-0.035, 8.947, 11.805], [0.074, 8.82, 5.706], [6.182, 8.06, 8.342], [6.534, 6.389, 6.316], [7.602, 4.289, 5.131], [2.514, 9.981, 5.8], [3.943, 3.288, 6.053], [4.495, 10.137, 10.069], [9.007, 8.393, 5.909], [4.664, 9.437, 11.525], [3.984, 0.674, 7.658], [2.973, 6.073, 6.221], [8.116, 2.613, 7.034], [3.692, 1.853, 5.298], [0.866, 8.027, 12.787], [1.766, 4.405, 9.312], [9.042, 3.619, 7.882], [3.614, 4.779, 5.399], [7.008, 1.477, 5.098], [8.747, 4.073, 14.532], [8.846, 6.849, 5.356], [-0.034, 4.773, 11.087], [6.847, 7.694, 13.671], [8.65, 8.45, 7.507], [5.913, 5.393, 8.615], [3.524, 0.624, 9.203], [6.931, 2.407, 13.71], [7.526, 3.866, 13.502], [3.943, 2.95, 11.204], [5.431, 5.353, 10.177], [8.862, 8.697, 11.976], [3.991, 6.038, 9.973], [7.038, 2.917, 5.868], [7.856, 9.628, 9.715], [1.665, 5.462, 6.972], [4.496, 2.182, 12.504], [-0.031, 5.41, 24.641], [9.116, 0.995, 14.233], [1.535, 3.988, 20.679], [7.609, 7.151, 22.633], [4.889, 0.156, 22.828], [2.518, 9.526, 16.026], [7.654, 1.899, 24.587], [8.592, 8.701, 20.824], [-0.036, 1.91, 24.646], [3.713, 0.351, 16.988], [2.341, 7.293, 20.414], [7.738, 3.641, 20.351], [6.294, 5.587, 17.385], [-0.038, 8.913, 24.648], [6.361, 3.651, 24.214], [7.58, 6.721, 20.572], [1.03, 8.926, 20.427], [8.814, 2.006, 21.041], [6.308, 5.172, 20.765], [0.051, 3.825, 19.068], [7.609, 3.648, 22.629], [7.653, 8.896, 24.593], [4.888, 3.656, 22.824], [1.111, 7.161, 24.219], [-0.361, 0.158, 22.83], [2.483, 0.24, 20.591], [2.359, 7.167, 22.632], [2.814, 3.561, 19.286], [3.715, 1.82, 21.032], [7.609, 0.148, 22.634], [4.888, 7.159, 22.826], [1.124, 1.814, 20.466], [0.918, 1.929, 18.406], [-0.364, 7.16, 22.832], [3.773, 1.906, 23.114], [6.36, 7.151, 24.217], [6.201, 2.282, 20.809], [-0.062, 5.04, 16.606], [1.109, 0.161, 24.222], [7.658, 5.395, 24.588], [9.024, 1.905, 23.116], [3.53, 5.329, 20.994], [5.212, 1.904, 24.641], [2.405, 8.912, 24.592], [4.196, 6.496, 13.777], [7.347, 6.878, 16.337], [4.599, 3.647, 20.312], [9.922, 8.817, 19.301], [9.162, 0.208, 16.941], [7.665, 2.061, 18.77], [8.053, 4.891, 18.566], [7.326, 0.69, 20.456], [2.36, 3.659, 22.628], [2.41, 5.411, 24.583], [2.407, 1.914, 24.59], [9.026, 5.405, 23.115], [5.698, 3.888, 18.673], [3.194, 4.267, 15.026], [1.005, 5.871, 20.576], [9.022, 8.908, 23.119], [6.358, 0.151, 24.219], [3.507, 8.92, 20.998], [5.216, 5.404, 24.638], [3.777, 5.408, 23.11], [0.02, 8.918, 17.094], [-0.362, 3.656, 22.83], [8.875, 5.305, 21.023], [2.503, 0.348, 18.586], [1.114, 3.658, 24.217], [3.772, 8.908, 23.117], [5.211, 8.904, 24.645], [2.359, 0.165, 22.635], [2.424, 2.754, 15.313], [6.54, 2.574, 17.453], [9.576, 1.087, 12.565], [0.625, 5.314, 13.847], [5.716, 0.302, 14.296], [10.124, 0.292, 18.805], [3.836, 10.234, 12.657], [6.24, 9.018, 18.515], [0.573, 7.002, 14.15], [5.024, 9.335, 17.345], [5.835, 6.412, 13.07], [10.056, 2.438, 11.655], [7.886, 7.899, 15.059], [2.576, 3.711, 11.643], [-0.319, 1.857, 16.856], [9.765, 5.207, 18.249], [1.917, 7.008, 15.45], [9.633, 6.869, 18.818], [2.374, 2.169, 16.923], [6.673, 3.946, 16.368], [1.677, 8.317, 16.898], [2.196, 7.514, 18.339], [7.514, 1.374, 16.336], [6.209, 6.202, 11.334], [5.087, 1.663, 17.348], [4.473, 6.14, 16.696], [8.072, 0.668, 11.777], [-0.137, 4.233, 15.034], [0.346, 10.453, 12.252], [4.241, 7.887, 11.795], [7.33, 0.952, 14.637], [9.56, 7.414, 14.81], [5.887, 9.915, 19.967], [3.534, 5.947, 15.287], [0.836, 2.827, 14.609], [7.935, 9.641, 18.328]]}, "run_times": ["melt and quench of 2 cells with the learned potential PET-MAD, 64 runs (180 atoms): 3,212 to 9,440 s each on 4 vCPUs (AMD EPYC, Intel Xeon).", "r²SCAN relaxation, 128 runs (180 atoms): 86 to 940 s each on 16 vCPUs (AMD EPYC, Intel Xeon).", "HSE06 single point, 4 runs (180 atoms): 495 to 1,134 s each on 16 vCPUs (AMD EPYC)."]}